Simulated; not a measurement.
{"formula": "Mg2Si2AsP3", "space_group": "C2", "property": "point defect", "of": {"defect": "Si vacancy"}, "method": {"name": "HSE06 supercell at one k-point, with the atoms held where r²SCAN left them after a search in PBEsol, and corrected for its size", "program": "VASP 6.6.1, with our DFT code for the band gap and the permittivities, and pydefect 0.10.1 for the correction", "known_error": "This sort of defect wasn't checked systematically, but donors' levels deeper than 0.1 eV were 0.3 eV from measured ones on average, and anion vacancies' 0.5 eV."}, "notes": ["Charges from +2 to −4 were calculated, in a supercell of 48 atoms whose images lie 10.5 Å apart. There, at one mean-value k-point, away from Γ, VASP relaxed 59 defect structures with PBEsol, and then, with r²SCAN, the best at each charge that the defect held. A relaxation stops, often at its first step in the second functional, once it is predicted to gain under 4 meV more in the first or 8 meV in the second, and that gain is counted. One that runs out of steps may have up to 50 meV left. The size correction (after Kumagai and Oba) uses a static permittivity of 10.2 to 10.6 by axis.", "The remaining notes are on the crystal's structure and ground state.", "The gap in r²SCAN is typically 20 to 30% too narrow, by our tests."], "caution": "Some of these results are doubtful; see the notes after them.", "values": {"host_band_gap_eV": 1.93, "stable_charges": [2, 1, 0, -2], "transition_levels": [{"charges": "+2/+1", "above_valence_band_eV": 0.73, "below_conduction_band_eV": 1.2}, {"charges": "+1/0", "above_valence_band_eV": 0.8, "below_conduction_band_eV": 1.13}, {"charges": "0/-2", "above_valence_band_eV": 1.91, "below_conduction_band_eV": 0.02}]}, "structure": {"cell": {"a": 11.771, "b": 5.752, "c": 5.788, "beta": 118.86}, "sites": [["Mg", "4c", 0.129, 0, 0.8723], ["Si", "4c", 0.127, 0.512, 0.3821], ["As", "2a", 0, 0.2937, 0], ["P", "2b", 0, 0.7171, 0.5], ["P", "4c", 0.2502, 0.2594, 0.7063]], "relaxed_in": "r²SCAN", "starting_structure": "a calculated one from the Open Quantum Materials Database"}, "ground_state": {"method": "r²SCAN", "program": "our DFT code", "energy_above_hull_meV_per_atom": 3, "magnetic_order": "none"}, "notes_on_the_results": {"notes": ["VASP then ran HSE06 on seven of the defect's structures and on the perfect cell, with the atoms held. Those are the states that were stable in r²SCAN or might become so, and the hybrid hasn't tested any other charge. The valence-band top is the perfect cell's highest level, moved by r²SCAN's step from its k-point to the true top, and the gap of 1.9 eV is HSE06's by our DFT code.", "As the Fermi level rises through the gap, the defect's charge goes from +2 to +1, then 0, then −2. (+2/+1) lies 0.73 eV above the valence-band top and 1.20 eV below the conduction-band bottom. (+1/0) lies 0.80 eV above the valence-band top and 1.13 eV below the conduction-band bottom. (0/−2) lies 1.91 eV above the valence-band top and 0.02 eV below the conduction-band bottom. It takes more than one electron at once (negative U), and there the charge −1 lies 0.12 eV higher.", "Counting from the valence-band top, the study from r²SCAN's energies, in the same gap, has (+2/+1) at 0.68 eV; (+1/0) at 0.82 eV; (0/−2) at 1.87 eV.", "At a charge of −2, one As atom nearby moves 1.7 Å towards the site, and then has 2 P at 2.34 to 2.38 Å and 1 Mg at 2.72 Å. At a charge of 0, one As atom nearby moves 2.2 Å, into the empty site, and then has 3 P at 2.36 Å. At a charge of +1, with one unpaired electron and 52% of the atoms' spin on one Si, one As atom nearby moves 2.1 Å, into the empty site, and then has 3 P at 2.35 Å. At a charge of +2, one As atom nearby moves 2.1 Å, into the empty site, and then has 3 P at 2.35 Å.", "At a charge of −2 or above, the vacancy's holes can bond the anions around it in many ways. So further starting structures brought those anions together, or moved one towards the empty site. The most promising new structures, if any, were also relaxed in r²SCAN, and count where it finds them clearly lower. A still lower one isn't ruled out. That near the conduction-band bottom, and at so high a charge, (0/−2) may not lie in the gap at all, given the error of the correction for the cell's size.", "At a charge of 0, +1 and +2 it has in effect become As on Si's site beside a vacancy of As. No barrier to that change was calculated, so a plain vacancy may persist, with other levels. Only the nearest neighbours are listed, so longer bonds may be left out.", "The charge +1 is stable by only 0.04 eV, which is within this method's error, so it may not be stable at all."]}, "run_times": {"this_property": ["Our DFT code, r²SCAN single point (8 atoms, 60 k-points): 11 s on 4 vCPUs (AMD EPYC).", "Our DFT code, HSE06 single point with band energies (8 atoms, 60 k-points, bands at 4 k-points): 62 s on 16 vCPUs (AMD EPYC).", "Our DFT code, r²SCAN single point with band energies (8 atoms, 5×5×5 k-mesh, bands at 4 k-points): 10 s on 4 vCPUs (AMD EPYC).", "Our DFT code, r²SCAN DFPT Γ-point phonons, permittivity and Born charges with their ground state (8 atoms, 96 k-points, further k-points of its own for the field's response): 38 s on 16 vCPUs (AMD EPYC).", "pydefect, finite-size charge corrections, 60 runs: 2 to 4 s each on 4 vCPUs (AMD EPYC), summing to 2.4 min.", "Its runs, timed or not, include those on the perfect crystal, and the semilocal search for the defect's structures."]}}